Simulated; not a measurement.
{"formula": "FePd4Cu4", "space_group": "I4/mmm", "property": "relaxed structure and formation energy", "method": {"name": "r²SCAN", "program": "dft", "known_error": "On magnetic metals in our tests, it missed measured formation enthalpies by 0.08 eV per atom and volumes by 2% on average. Its competing phases and elements may have used any of our builds. Put on one zero, their energies agreed within 0.13 meV per atom in nine of ten, but about one magnetic run in fifty ended in another state."}, "notes": ["A learned potential took the relaxation's first steps, and DFT finished it. No distortion of lower symmetry was looked for, except any that an order of spins or orbitals brings, so the crystal may be unstable against one.", "The hull is built from a list of measured and predicted phases of these elements, in the same method. Most of those were relaxed by a learned potential and then loosely by DFT, which in a few left the potential's cell as it was.", "In our tests the cohesive energies of 22 transition metals missed by 0.4 eV per atom on average, and a compound carries its elements' errors in proportion.", "The states at the Fermi level are averaged over about 0.1 eV.", "The formation energy is relative to ferromagnetic bcc Fe, fcc Pd (ferromagnetic in r²SCAN, unlike the real metal; the moments lower that metal by about 10 meV per Pd atom) and fcc Cu.", "Our list of phases has no other structure of this formula, so none was compared.", "r²SCAN puts the magnetic metals Cr, Fe and Co too low in energy beside many of their compounds, so one that has been made can seem unstable, most of all where that element is among its competing phases. In our tests, the formation energies of CoSb, Co₂P, Zr₂Co, HfCo₂, FeGe, FeSi and Cr₃Si lay about 0.1 to 0.2 eV per atom above measured ones, but those of Pt's alloys with Cr or Fe (CrPt₃, FePt, FePt₃ and Fe₃Pt) lay about as far below.", "r²SCAN can give a metal moments that are too large, or that the real one lacks, and can choose the wrong order."], "values": {"formation_energy_eV_per_atom": -0.108, "energy_above_hull_meV_per_atom": 41, "cohesive_energy_eV_per_atom": 4.18, "band_gap_eV": 0.0, "states_at_fermi_level_per_eV_per_atom": 0.36, "unenhanced_sommerfeld_coefficient_mJ_per_K2_per_mol_of_atoms": 0.85, "density_g_per_cm3": 10.29, "volume_Å3_per_atom": 13.2, "magnetic_order": "ferromagnetic", "kind_of_order_is_decided_in_this_method": true, "net_moment_μB_per_formula_unit": 4.22, "dimensions_of_bonding": 3, "is_polar": false, "nearest_neighbours_Å": {"Fe–Pd": 2.5, "Cu–Cu": 2.56}, "neighbours": {"Fe": "4 Pd at 2.50 Å and 8 Cu at 2.65 Å [cuboctahedron]", "Pd": "1 Fe at 2.50 Å, 6 Cu (4 at 2.62 and 2 at 2.64 Å) and 5 Pd (4 at 2.78 and 1 at 2.83 Å) [cuboctahedron]", "Cu": "4 Cu (2 at 2.56 and 2 at 2.73 Å), 6 Pd (4 at 2.62 and 2 at 2.64 Å) and 2 Fe at 2.65 Å [cuboctahedron]"}, "shortest_distances_of_other_pairs_Å": {"Fe–Fe": 3.87}, "lowest_mixture_of_other_formulas": [{"formula": "FePd4Cu3", "space_group": "P4/mmm", "share_of_atoms": 0.667, "formation_energy_eV_per_atom": -0.161, "structure_is_from": "Alexandria"}, {"formula": "PdCu3", "space_group": "P4/mmm", "share_of_atoms": 0.222, "formation_energy_eV_per_atom": -0.102, "structure_is_from": "the Materials Project"}, {"formula": "FePd2Cu", "space_group": "I4/mmm", "share_of_atoms": 0.111, "formation_energy_eV_per_atom": -0.166, "structure_is_by_analogy": true}], "energy_above_that_mixture_meV_per_atom": 41}, "structure": {"cell": {"a": 7.835, "c": 3.869}, "sites": [["Fe", "2a", 0, 0, 0], ["Pd", "8i", 0.3196, 0, 0], ["Cu", "8h", 0.3368, 0.3368, 0]], "relaxed_in": "r²SCAN", "before_relaxation": {"source": "a calculated one from the Alexandria database", "space_group": "I4/mmm", "cell": {"a": 7.935, "c": 3.903}, "sites": [["Fe", "2a", 0, 0, 0], ["Pd", "8i", 0.3203, 0, 0], ["Cu", "8h", 0.3373, 0.3373, 0]]}}, "run_times": {"relaxation_and_ground_state": ["The learned potential PET-OMat, first guess at the structure, which DFT may not use (9 atoms): 10 s on 4 vCPUs (AMD EPYC).", "r²SCAN single point, 5 runs: from 11 s (9 atoms, 81 k-points, spin-polarised) to 38 s (18 atoms, 160 k-points, spin-polarised, light settings) on 4 vCPUs (AMD EPYC), summing to 94 s.", "r²SCAN single point, 7 runs (spin-polarised): from 12 s (9 atoms, 1,029 k-points) to 1.8 min (36 atoms, 320 k-points) on 16 vCPUs (AMD EPYC), summing to 4.2 min.", "r²SCAN relaxation, 2 runs (320 k-points, spin-polarised): 12 s (9 atoms, 6 steps) and 92 s (36 atoms, 4 steps) on 16 vCPUs (AMD EPYC).", "r²SCAN single point with band energies (9 atoms, 1,280 k-points, bands at 229 k-points, spin-polarised): 23 s on 16 vCPUs (AMD EPYC).", "Together these used 1.8 vCPU-hours."]}}